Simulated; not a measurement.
{"formula": "Zn2CrF6", "space_group": "P2_1/c", "property": "electric field gradients and quadrupole couplings", "method": {"name": "r²SCAN+U (U = 1 eV on Cr)", "program": "dft", "known_error": "In our tests on 74 crystals, none a known magnet or with a U, 83 quadrupole couplings lay typically 10% from the measured ones, but small ones can be far off, and in four salts with nearly degenerate d orbitals Fe's Mössbauer splittings were mostly 1.6 to 3 times too large."}, "notes": ["The gradients are for atoms at rest. Vzz is the tensor's principal value of largest size. A coupling is the size of eQVzz/h, for the isotope's tabulated quadrupole moment Q (Stone, IAEA, INDC(NDS)-0833, 2021). A site's number counts its element's sites in the structure's order.", "The gradients are those of the magnetic state, whose order, uneven filling of the orbitals or slight distortion can give a site a gradient or an asymmetry that the structure's symmetry forbids. Where it makes a site's atoms differ, the largest is given. An NQR line leaves out the hyperfine field of that order, which would split it.", "The remaining notes are on the crystal's structure and ground state.", "In our tests on five chlorides and bromides, the gap in r²SCAN with a U was up to 1.5 eV too narrow. We have tested no fluoride, whose gap may be several eV too narrow.", "r²SCAN+U can choose the wrong magnetic order, or give one to a crystal that really has none."], "caution": "The crystal's structure or ground state is in some doubt; see the notes after the results.", "structure": {"cell": {"a": 5.359, "b": 4.705, "c": 10.171, "beta": 118.19}, "sites": [["Zn", "4e", 0.3223, 0.0329, 0.8145], ["Cr", "2a", 0, 0, 0], ["F", "4e", 0.0043, 0.2079, 0.1752], ["F", "4e", 0.3337, 0.1901, 0.0047], ["F", "4e", 0.3623, 0.7227, 0.1754]], "relaxed_in": "r²SCAN+U (U = 1 eV on Cr)", "starting_structure": "a calculated one from the Alexandria database"}, "values": {"sites": {"Zn": {"Vzz_1e21_V_per_m2": -2.87, "asymmetry": 0.63, "Vzz_axis": "towards a neighbouring F", "isotope": "67Zn", "quadrupole_coupling_size_MHz": 8.47, "highest_NQR_line_MHz": 2.38}, "Cr": {"Vzz_1e21_V_per_m2": -6.98, "asymmetry": 0.48, "isotope": "53Cr", "quadrupole_coupling_size_MHz": 25.3, "highest_NQR_line_MHz": 13.1}, "F1": {"Vzz_1e21_V_per_m2": -8.04, "asymmetry": 0.56}, "F2": {"Vzz_1e21_V_per_m2": -4.76, "asymmetry": 0.28}, "F3": {"Vzz_1e21_V_per_m2": 8.86, "asymmetry": 0.76}}}, "ground_state": {"method": "r²SCAN+U", "program": "dft", "energy_above_hull_meV_per_atom": 80, "magnetic_order": "ferromagnetic", "kind_of_order_is_decided_in_this_method": false}, "notes_on_the_results": {"notes": ["The remaining notes are on the crystal's structure and ground state.", "The magnetic order is undecided, since the lowest states are too close to rank with confidence.", "The gap depends on the order: in r²SCAN+U and on the same k-points, another state, with opposed spins and no net moment, has a gap that is 0.06 eV wider.", "The electrons with a U may settle in several states, and this is the lowest that a search found in this cell."]}, "run_times": {"this_property": ["r²SCAN+U single point with electric field gradients (18 atoms, 196 k-points, spin-polarised): 30 s on 16 vCPUs (AMD EPYC)."]}}